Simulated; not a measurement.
{"title": "Infrared bands of the groups that end 4H-SiC(0001), with one OH on each top Si atom", "sort": "a face's ending", "surface": "4H-SiC(0001), with one OH on each top Si atom", "series": [{"series": "faces that are ended with OH", "what_changes": "the surface", "here": "4H-SiC(0001), with one OH on each top Si atom"}], "method": {"structures": "The slab was cut from the bulk crystal, with 4 bilayers and an H-capped back. The lowest bilayer and its H are held. The best arrangements from annealing with the learned potential PET-MAD-S were at most 0.01 eV lower in DFT. The full, ordered layer is an idealised ending. It ends on a hexagonally stacked bilayer, which is one of this polytype's two sorts of terrace. r²SCAN+rVV10 in our DFT code relaxed the slab. The periodic cell is 10.65 by 10.65 Å at 120°, with about 10 Å of vacuum along z. For this record each method relaxed all but the 36 held atoms again, in that same cell, by our quasi-Newton optimiser on VASP's forces, to 0.015 eV/Å unless a doubt says otherwise.", "dft": "Plane-wave PAW DFT in VASP 6.6.1, with a cutoff of 520 eV, the Γ point alone, Gaussian smearing of 0.01 eV, a dipole correction, and no spin unless a note says so. A value is r²SCAN+rVV10's unless it names another method.", "vibrations": "Each method's force constants are from central differences of its forces, at ±0.03 Å, or ±0.015 Å for an H on C, N, O, F or another H. Only the atoms whose positions are listed move: the top's ending groups, and usually the atoms that hold them. The others are held in place, and atoms that a translation of the slab relates share their constants.", "bands": "A band gathers nearby modes with one assignment, and gives their summed intensity and their mean wavenumber, weighted by the intensities of r²SCAN+rVV10's modes. Another method's modes, and those with every moving H replaced by D, are matched by overlap, and left out where that is poor. Modes under 300 cm⁻¹ aren't given, nor the slab's own, nor most that are dark because like groups move out of phase. A band's coupling is the kinetic energy that the held neighbours would have as free masses, as a share of its own. It's stated from 4%, where the band is less sure, and the band is left out from 8%, or from 30% for a ligand's own motion. Some that are given still lie among the slab's own phonons, and would mix with them.", "assignments": "Our code makes the assignments, by each bond's share of the potential energy and the bends' kinetic energies. Shares are rough for bends, and for bonds in a ring or a bridge, so a name with a share under half is unsure too. “On” lists a group's bonded neighbours, and a dash says nothing of a bond's order. A group is called hydrogen-bonded if its H points towards a C, N, O or F within 2.2 Å, and weakly so within 2.6 Å. Those limits are 2.3 and 2.9 Å for a heavier chalcogen or halogen, and 1.8 and 2.05 Å for a hydride. A force constant is the Cartesian one between the bond's two atoms, along the bond, and not a valence one.", "intensities": "An intensity is the usual double-harmonic one, per mole of cells, for only the named directions of the field. The normal one is from the slope of the whole cell's dipole, so it includes the slab's screening, and is that for a field in the vacuum. That slope is found from the forces in fields of ±0.1 V/Å. The in-plane one sums both directions, from PBEsol's Born charges by perturbation theory, with no dipole correction. These are rough on so few k-points, and what their sum misses zero by is taken off the slab's own heavy atoms. ", "anharmonicity": "“With anharmonicity” is an estimate for stretches of H, which takes each bond as a Morse oscillator whose exponent is from DFT's forces at ±0.06 Å, with one exponent for all of a carbon's H. It's rough for hydrogen-bonded groups."}, "known_errors": ["Against 31 measured bands of groups on semiconductors, r²SCAN+rVV10's wavenumbers (with anharmonicity for stretches of H, and otherwise harmonic) are a median 0.6% off, or 12 cm⁻¹, with 12 too high. 30 are within 6%, and the worst is 7% off. Of 23 differences of 20 cm⁻¹ or more between like bands, 23 have the right sign, and their median error is 30%. That passed our marks, which were a median of 2.5%, nine in ten within 6%, four signs in five, and differences to 50%.", "Intensities weren't checked on surfaces. In 21 measured bands of 8 small gases, r²SCAN+rVV10's are a median 18% off, and lie between 0.7 and 1.6 times the measured ones, which are themselves unsure by 10 to 20%.", "On 10 structures, letting one more shell of atoms move moved the bands above 1200 cm⁻¹ by a median of under 0.1% (at most 0.9%), and moved or split the lower ones by a median 0.7% (at most 7.4%). The former's intensities of over 10 km/mol changed by a median of under 1% (at most 87%).", "On 10 structures, a cutoff of 800 eV with finer grids (or on a metal a finer k-mesh and semicore shells) moved the bands above 1200 cm⁻¹ by a median 0.4% (at most 0.9%), and moved or split the lower ones by a median 0.2% (at most 2.1%). The former's intensities of over 10 km/mol changed by a median 3% (at most 25%).", "Wavenumbers are unscaled, and are for this one structure at rest, with its periodic images moving in phase. Overtones, Fermi resonances, line widths, temperature, other conformers and sites, and coupling to groups that are held are all left out."], "on_this_surface": {"moving_atoms": "Si₁₂H₁₂O₁₂", "modes_given": "43 of 108", "bands": [{"assignment": "O–H stretch of hydrogen-bonded OH on Si", "at": "O109 O111 O113 O115 O117 O119 O121 O123 O125 O127 O129 O131", "modes": 12, "harmonic_per_cm": {"r²SCAN+rVV10": 3640, "rev-vdW-DF2": 3487, "PBEsol": 3459}, "range_per_cm": [3633, 3662], "with_anharmonicity_per_cm": 3439, "harmonic_with_D_per_cm": 2651, "normal_intensity_km_per_mol": {"r²SCAN+rVV10": 140, "rev-vdW-DF2": 120, "PBEsol": 110}, "in_plane_intensity_km_per_mol": {"PBEsol": 5400}, "bond_Å": {"r²SCAN+rVV10": 0.971, "rev-vdW-DF2": 0.983, "PBEsol": 0.986}, "force_constant_eV_per_Å2": 45.4, "hydrogen_bond": "2.14 Å from H to O"}, {"assignment": "bend of OH on Si", "at": "O109 O111 O113 O115 O117 O119 O121 O123 O125 O127 O129 O131", "modes": 1, "harmonic_per_cm": {"r²SCAN+rVV10": 1069, "rev-vdW-DF2": 1056, "PBEsol": 1059}, "harmonic_with_D_per_cm": 786, "normal_intensity_km_per_mol": {"r²SCAN+rVV10": 400, "rev-vdW-DF2": 360, "PBEsol": 380}, "in_plane_intensity_km_per_mol": {"PBEsol": 1700}}, {"assignment": "bend of OH on Si", "at": "O109 O111 O113 O115 O117 O119 O121 O123 O125 O127 O129 O131", "modes": 11, "harmonic_per_cm": {"r²SCAN+rVV10": 1000, "rev-vdW-DF2": 989, "PBEsol": 991}, "range_per_cm": [988, 1022], "harmonic_with_D_per_cm": 759, "normal_intensity_km_per_mol": {"r²SCAN+rVV10": 0.0, "rev-vdW-DF2": 0.0, "PBEsol": 0.0}, "in_plane_intensity_km_per_mol": {"PBEsol": 210}}, {"assignment": "Si–O stretch of OH on Si", "at": "O109 O111 O113 O115 O117 O119 O121 O123 O125 O127 O129 O131", "modes": 1, "harmonic_per_cm": {"r²SCAN+rVV10": 948, "rev-vdW-DF2": 910, "PBEsol": 919}, "harmonic_with_D_per_cm": 945, "normal_intensity_km_per_mol": {"r²SCAN+rVV10": 400, "rev-vdW-DF2": 350, "PBEsol": 330}, "in_plane_intensity_km_per_mol": {"PBEsol": 42}, "bond_Å": {"r²SCAN+rVV10": 1.654, "rev-vdW-DF2": 1.67, "PBEsol": 1.665}, "force_constant_eV_per_Å2": 23.5}, {"assignment": "Si–O stretch of OH on Si", "at": "O109 O111 O113 O115 O117 O119 O121 O123 O125 O127 O129 O131", "modes": 11, "harmonic_per_cm": {"r²SCAN+rVV10": 854, "rev-vdW-DF2": 819, "PBEsol": 833}, "range_per_cm": [839, 868], "harmonic_with_D_per_cm": 852, "normal_intensity_km_per_mol": {"r²SCAN+rVV10": 0.0, "rev-vdW-DF2": 0.0, "PBEsol": 0.0}, "in_plane_intensity_km_per_mol": {"PBEsol": 290}, "bond_Å": {"r²SCAN+rVV10": 1.654, "rev-vdW-DF2": 1.67, "PBEsol": 1.665}, "force_constant_eV_per_Å2": 23.5}, {"assignment": "torsion of OH on Si", "at": "O109 O111 O113 O115 O117 O119 O121 O123 O125 O127 O129 O131", "share_percent": 65, "mixed_with": "motion of the slab's own bonds (29%)", "coupling_percent": 5, "modes": 7, "harmonic_per_cm": {"r²SCAN+rVV10": 509, "rev-vdW-DF2": 527, "PBEsol": 555}, "range_per_cm": [456, 509], "harmonic_with_D_per_cm": 379, "normal_intensity_km_per_mol": {"r²SCAN+rVV10": 0.0, "rev-vdW-DF2": 0.0, "PBEsol": 0.0}, "in_plane_intensity_km_per_mol": {"PBEsol": 1500}}], "strongest_left_out_for_their_coupling": ["torsion of OH on Si"], "agreement": "rev-vdW-DF2's wavenumbers lie a mean 1.8% below r²SCAN+rVV10's, and it agrees on the order of 5 of 5 pairs of bands 20 to 200 cm⁻¹ apart. PBEsol's wavenumbers lie a mean 0.5% below r²SCAN+rVV10's, and it agrees on the order of 5 of 5 pairs of bands 20 to 200 cm⁻¹ apart.", "positions_Å": "Si85 -2.65 4.63 14.01; Si86 -13.30 7.71 14.01; Si87 -5.31 9.20 14.01; Si88 -10.64 3.06 14.01; Si89 -10.64 6.13 14.01; Si90 -7.98 1.56 14.01; Si91 -7.98 4.63 14.01; Si92 -7.98 7.71 14.01; Si93 -10.64 9.20 14.01; Si94 -5.31 3.05 14.01; Si95 -5.31 6.13 14.01; Si96 -2.65 1.56 14.01; O109 -2.55 4.71 15.66; H110 -3.34 5.08 16.07; O111 -13.20 7.78 15.66; H112 -14.00 8.16 16.07; O113 -5.21 9.13 15.66; H114 -6.01 8.76 16.07; O115 -10.54 2.98 15.66; H116 -11.33 2.61 16.07; O117 -10.54 6.05 15.66; H118 -11.33 5.68 16.07; O119 -7.87 1.63 15.66; H120 -8.67 2.00 16.07; O121 -7.87 4.71 15.66; H122 -8.67 5.08 16.07; O123 -7.87 7.78 15.66; H124 -8.67 8.15 16.07; O125 -10.54 9.13 15.66; H126 -11.34 8.76 16.07; O127 -5.21 2.98 15.66; H128 -6.01 2.61 16.07; O129 -5.21 6.05 15.66; H130 -6.01 5.68 16.07; O131 -2.55 1.63 15.66; H132 -3.35 2.01 16.07"}, "run_times": ["r²SCAN+rVV10 relaxation in VASP, after a rough warm-up in PBEsol (132 atoms): 510 s on 32 vCPUs (AMD EPYC).", "r²SCAN+rVV10 force constants and dipole derivatives by finite differences in VASP, after a rough warm-up in PBEsol, 3 runs (132 atoms): 1,766 to 2,662 s each on 32 vCPUs (AMD EPYC).", "r²SCAN+rVV10 forces in two fields along the normal in VASP, after a rough warm-up in PBEsol (132 atoms): 363 s on 32 vCPUs (AMD EPYC).", "rev-vdW-DF2 relaxation in VASP, after a rough warm-up in PBEsol (132 atoms): 871 s on 16 vCPUs (AMD EPYC).", "rev-vdW-DF2 force constants and dipole derivatives by finite differences in VASP, after a rough warm-up in PBEsol, 3 runs (132 atoms): 1,380 to 1,863 s each on 16 vCPUs (AMD EPYC).", "rev-vdW-DF2 forces in two fields along the normal in VASP, after a rough warm-up in PBEsol (132 atoms): 583 s on 16 vCPUs (AMD EPYC).", "PBEsol relaxation in VASP, after a rough warm-up in PBEsol (132 atoms): 529 s on 16 vCPUs (Intel Xeon).", "PBEsol force constants and dipole derivatives by finite differences in VASP, after a rough warm-up in PBEsol, 3 runs (132 atoms): 675 to 1,057 s each on 16 vCPUs (AMD EPYC).", "PBEsol Born charges by perturbation theory in VASP, after a rough warm-up in PBEsol (132 atoms): 2,251 s on 16 vCPUs (AMD EPYC).", "PBEsol forces in two fields along the normal in VASP, after a rough warm-up in PBEsol (132 atoms): 268 s on 16 vCPUs (AMD EPYC)."]}